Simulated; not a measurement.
{"formula": "BaHf(PO4)2", "space_group": "C2/m", "property": "point defect", "of": {"defect": "Nb on Hf's site"}, "method": {"name": "DD-RSH-CAM supercell at one k-point, with the atoms held where r²SCAN left them after a search in PBEsol, and corrected for its size", "program": "VASP 6.6.1, with our DFT code for the band gap and the permittivities, and pydefect 0.10.1 for the correction", "known_error": "Seventeen donors' levels were 0.19 eV from measured ones on average, but the six deeper than 0.1 eV were 0.4 off and the worst 1.7."}, "notes": ["Charges from +1 to −3 were calculated, in a supercell of 48 atoms whose images lie 9.5 Å apart. There, at one mean-value k-point, away from Γ, VASP relaxed 22 defect structures with PBEsol, and then, with r²SCAN, the best at each charge that the defect held. A relaxation stops, often at its first step in the second functional, once it is predicted to gain under 4 meV more in the first or 8 meV in the second, and that gain is counted. One that runs out of steps may have up to 50 meV left. The size correction (after Kumagai and Oba) uses a static permittivity of 8.1 to 17.8 by axis.", "VASP then ran DD-RSH-CAM on five of the defect's structures and on the perfect cell, with the atoms held. Those are the states that were stable in r²SCAN or might become so, with any other spin that lay lowest in PBEsol but that neither of the two could hold, and the hybrid hasn't tested any other charge. The valence-band top is the perfect cell's highest level, moved by r²SCAN's step from its k-point to the true top, and the gap of 9.3 eV is DD-RSH-CAM's by our DFT code. These values leave out spin–orbit coupling, which narrows the ground state's gap by 0.02 eV. DD-RSH-CAM's share of exact exchange falls from 100% at short range to 35% at long range, which is the inverse of the crystal's electronic permittivity, and is half way between at 0.4 Å. Where a band edge is made of d levels whose shell isn't full, DD-RSH-CAM's gap can be far too wide: by 1 to 3 eV in the monoxides from MnO to NiO (Liu et al., 2020, J. Phys.: Condens. Matter 32, 015502). In our tests it is 0.7 eV too wide in TiO₂, whose shell is empty, and in LiCoO₂, whose cobalt has no moment, it is 6.5 eV where HSE06 gives 4.2.", "Where Nb has a partly filled d or f shell, its levels are less sure, since its structures and spins come from semilocal functionals, and a hybrid too can misplace such a shell.", "Each charge's spin was chosen at a k-point that splits degenerate levels, and in PBEsol unless another came close there, so a higher one may be the true one. Only the nearest neighbours are listed, so longer bonds may be left out.", "The remaining notes are on the crystal's structure and ground state.", "The gap in r²SCAN is typically 20 to 30% too narrow, by our tests."], "caution": "Some of these results are doubtful; see the notes after them.", "structure": {"cell": {"a": 8.546, "b": 5.313, "c": 7.892, "beta": 93.46}, "sites": [["Ba", "2a", 0, 0, 0], ["Hf", "2c", 0, 0, 0.5], ["P", "4i", 0.3636, 0, 0.719], ["O", "4i", 0.2282, 0, 0.5828], ["O", "4i", 0.313, 0, 0.8991], ["O", "8j", 0.0349, 0.2637, 0.3111]], "relaxed_in": "r²SCAN", "starting_structure": "a calculated one from the Materials Project"}, "values": {"host_band_gap_eV": 9.34, "stable_charges": [1, 0, -1, -3], "transition_levels": [{"charges": "+1/0", "above_valence_band_eV": 4.71, "below_conduction_band_eV": 4.64}, {"charges": "0/-1", "above_valence_band_eV": 6.23, "below_conduction_band_eV": 3.12}, {"charges": "-1/-3", "above_valence_band_eV": 8.2, "below_conduction_band_eV": 1.14}]}, "ground_state": {"method": "r²SCAN", "program": "our DFT code", "energy_above_hull_meV_per_atom": 0, "magnetic_order": "none"}, "notes_on_the_results": {"notes": ["As the Fermi level rises through the gap, the defect's charge goes from +1 to 0, then −1, then −3. (+1/0) lies 4.71 eV above the valence-band top and 4.64 eV below the conduction-band bottom. (0/−1) lies 6.23 eV above the valence-band top and 3.12 eV below the conduction-band bottom. (−1/−3) lies 8.20 eV above the valence-band top and 1.14 eV below the conduction-band bottom. It takes more than one electron at once (negative U), and there the charge −2 lies 0.74 eV higher.", "Counting from the valence-band top, the study from r²SCAN's energies, in HSE06's gap of 6.8 eV, has (+1/0) at 3.69 eV; (0/−1) at 4.98 eV. That puts (+1/0) 3.13 eV and (0/−1) 1.84 eV below HSE06's conduction-band bottom.", "At a charge of +1, it has 6 O at 1.95 to 2.01 Å, where Hf had 6 O at 2.02 to 2.08 Å. At a charge of 0, with one unpaired electron and 92% of the atoms' spin on one Nb, it has 6 O at 1.99 to 2.11 Å, where Hf had 6 O at 2.02 to 2.08 Å. At a charge of −1, with two unpaired electrons and 97% of the atoms' spin on one Nb, it has 6 O at 2.08 to 2.23 Å, where Hf had 6 O at 2.02 to 2.08 Å. At a charge of −3, with four unpaired electrons and 74% of the atoms' spin on one Nb, it has 6 O at 2.15 to 2.29 Å, where Hf had 6 O at 2.02 to 2.08 Å.", "At a charge of −3, DD-RSH-CAM leaves a force of 1.4 eV/Å, net of any in the perfect cell, on an atom, so that state might gain up to some tenths of an eV by relaxing.", "In the study in r²SCAN, the last electron at a charge of −3 is bound hardly more deeply, if at all, than one that traps itself in the perfect crystal, which gains 0.84 eV with its self-interaction avoided. So it may belong or pass to the host, and that charge may not be stable."]}, "run_times": {"this_property": ["Our DFT code, r²SCAN DFPT permittivity and Born charges with their ground state (12 atoms, 48 k-points, further k-points of its own for the field's response): 11 s on 16 vCPUs (AMD EPYC).", "Our DFT code, RPA@r²SCAN dielectric matrix at one q-point with its ground state (12 atoms, 3 k-points, 746 empty bands, 150 eV screening cutoff): 12 s on 16 vCPUs (AMD EPYC).", "Our DFT code, DD-RSH-CAM single point (12 atoms, 30 k-points): 46 s on 16 vCPUs (AMD EPYC).", "Our DFT code, DD-RSH-CAM's screened stand-in single point with band energies (12 atoms, 30 k-points, bands at 3 k-points): 53 s on 16 vCPUs (AMD EPYC).", "Our DFT code, r²SCAN single point (12 atoms, 48 k-points): 9 s on 4 vCPUs (AMD EPYC).", "Our DFT code, HSE06 single point with band energies (12 atoms, 30 k-points, bands at 3 k-points): 56 s on 16 vCPUs (AMD EPYC).", "Our DFT code, r²SCAN single point with band energies (12 atoms, 108 k-points, bands at 4 k-points): 10 s on 4 vCPUs (AMD EPYC).", "Our DFT code, r²SCAN DFPT Γ-point phonons, permittivity and Born charges with their ground state (12 atoms, 48 k-points, further k-points of its own for the field's response): 26 s on 16 vCPUs (AMD EPYC).", "pydefect, finite-size charge corrections, 28 runs: 2 to 3 s each on 4 vCPUs (AMD EPYC), summing to 58 s.", "Its runs, timed or not, include those on the perfect crystal, and the semilocal search for the defect's structures."]}}